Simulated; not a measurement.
{"property": "adsorption energy", "adsorbate": "AlMe2(OiPr)", "adsorbate_name": "isopropoxodimethylaluminium", "adsorbate_formula": "C5H13AlO", "surface": "bare Mo(110)", "series": ["Adsorption of compounds of Al on bare Mo(110), changing the ligands", "Adsorption of AlMe2(OiPr) on the close-packed faces of bare metals, changing the metal", "Adsorption of AlMe2(OiPr) on the metals, nitrides and oxides that meet in selective deposition, changing the surface"], "definition": "The energy of the slab with one adsorbate, less those of the relaxed clean slab and the free adsorbate, so that a negative one means binding. It has no zero-point, thermal or spin–orbit term.", "method": "Plane-wave PAW DFT, with a dipole correction and Gaussian smearing of 0.2 eV, extrapolated to none. r²SCAN+rVV10 relaxed the slabs at a cutoff of 570 eV with a Γ-centred 3×3 mesh. rev-vdW-DF2 and vdW-DF2 each relaxed the lowest structure and its references again, with no search of its own (so a looser form may be lower in it) and with the slab scaled to its own lattice, at 510 eV (570 for vdW-DF2). The free adsorbate is in a box, at Γ with 0.01 eV of smearing, relaxed from a conformer that the learned potential OrbMol chose. The DFT code's cutoffs are the middle of a smooth edge, and its single points have its search for lower electronic states. The slab's runs have no spin.", "slab": "The slab was cut from the bulk crystal, with 4 atomic layers. The lowest 2 are held at the bulk's places. Its cell has 64 Mo, and one adsorbate on one side, which is 0.89 per nm².", "search": "The learned potential PET-MAD with D3 and another learned potential proposed poses from 240 starts and 48 further moves. DFT took a few steps in 13 trials, and went on to relax 7. The search was for the whole molecule, and didn't look for its reactions, whose products may lie much lower. Starts were put in contact, so a barrier may lie between the gas and a structure here.", "known_errors": "Against 16 measured energies of NH₃ and small organic molecules on Cu, Ag, Au and Pt, r²SCAN+rVV10 failed our check. It missed them by 0.22 eV on average (31% of their mean), always binding too strongly, and changes between like cases by 0.22 eV (42%). The other methods' errors in the energies were 11% in rev-vdW-DF2, 34% in vdW-DF2 and 55% in RPBE (4 cases). None of those adsorbates had Al. Against the RPA on its own structures, on Cu, Ru, Mo and TiN, r²SCAN+rVV10 bound molecules more strongly by 0.42 eV on average (44%, in 38 cases), and atoms and radicals by 0.45 eV (12%, in 17). rev-vdW-DF2 did so by 21% and 13%. In 70 random cases, two searches that were at least as thorough as this one differed by over 0.05 eV in five (by up to 1.2 eV, or about 50%), and in a sixth only one of them found a minimum with the molecule whole. So a lower structure is missed in a few per cent or more. In 25 cases, 1.3 to 2 times the area moved the energy by 0.02 eV on average (1%), and 0.19 at most. On ten metallic faces two more held layers moved CO's and O's energies by 0.06 eV on average (2%), and by 0.13 at most.", "notes": ["The energies count from a single molecule, but its vapour can be largely dimers or larger clusters, from which it would bind less strongly."], "adsorption_energy_eV": {"r²SCAN+rVV10": -2.84, "rev-vdW-DF2": -2.49, "vdW-DF2": -1.55}, "agreement": "The 3 functionals agree on the sign. They span 1.29 eV, or 45% of r²SCAN+rVV10's value.", "lower_product_from_another_start": {"about": "So in r²SCAN+rVV10 the whole adsorbate is at best metastable. The barrier to this wasn't calculated and may be high, and other products may lie lower.", "binding": "It is split into C4H10AlO (bonded to the surface's Mo) and CH3 (bonded to the surface's Mo). Within the adsorbate 1 Al–C bond opened.", "energy_from_the_same_zero_eV": {"r²SCAN+rVV10": -3.39, "rev-vdW-DF2": -2.97, "vdW-DF2": -1.67}}, "log10_of_the_desorption_rate_per_s": {"about": "Only an estimate, which takes the binding energy for the barrier. Its prefactor of 1e16 per second is assumed, and could be off by two or three powers of ten. Each 0.1 eV of error in the energy is about another, and r²SCAN+rVV10 mostly binds too strongly, so the true rate is probably higher, and may lie outside the range. A reaction may come first.", "150 °C": {"r²SCAN+rVV10": -18, "range_over_the_functionals": [-18, -2]}, "300 °C": {"r²SCAN+rVV10": -9, "range_over_the_functionals": [-9, 2]}}, "in_r²SCAN+rVV10": {"geometry": {"about": "A bond here is a distance within 0.4 Å of the sum of two covalent radii, or 0.3 Å with H.", "binding": "Its Al is bonded to 2 Mo of the surface; its O is bonded to 2 Mo of the surface; 1 of its C is bonded to 1 Mo of the surface; 1 of its H is bonded to 1 Mo of the surface.", "bonds_to_the_surface": {"adsorbate Al (which had bonds to 2 C and 1 O) to surface Mo": {"ang": [2.66, 2.84], "bond_index_ICOBI": [0.43, 0.24]}, "adsorbate O (which had bonds to 1 C and 1 Al) to surface Mo": {"ang": [2.22, 2.4], "bond_index_ICOBI": [0.28, 0.2]}, "adsorbate C (which had bonds to 1 Al and 3 H) to surface Mo": {"ang": [2.42], "bond_index_ICOBI": [0.28]}, "adsorbate H (which had bonds to 1 C) to surface Mo": {"ang": [2.15], "bond_index_ICOBI": [0.06]}}, "height_of_its_lowest_O_over_the_outermost_Mo_ang": 1.92, "its_most_changed_bonds_free_and_adsorbed_ang": {"Al–O": [[1.698, 1.886]], "Al–C": [[1.949, 2.082], [1.94, 1.965]], "C–O": [[1.416, 1.462]]}, "largest_move_in_the_slab_but_for_H_ang": {"Mo": 0.21}, "shortest_distance_to_its_periodic_images_ang": 5.14}, "parts_of_the_energy_eV": {"straining_the_slab": 0.35, "straining_the_adsorbate": 1.68, "between_its_periodic_images_without_the_slab": -0.01, "joining_the_two_in_those_shapes": -4.86}, "rVV10's_term_within_the_whole_eV": -0.73, "bader_charges_e": {"net_on_the_adsorbate's_atoms": -0.09, "at_its_closest_bonds_before_and_after": {"adsorbate Al (which had bonds to 2 C and 1 O)": [2.4, 2.23], "adsorbate C (which had bonds to 1 Al and 3 H)": [-0.75, -0.75], "adsorbate O (which had bonds to 1 C and 1 Al)": [-1.43, -1.34], "adsorbate H (which had bonds to 1 C)": [-0.01, -0.03]}}, "dipole_of_the_free_adsorbate_debye": 0.88, "work_function_clean_and_covered_eV": [4.74, 3.97], "d_band_centre_of_the_clean_site_from_the_fermi_level_eV": {"Mo": -0.22}, "other_relaxed_structures": [{"binding": "Its O is bonded to 1 Mo of the surface; its Al is bonded to 2 Mo of the surface; 1 of its C is bonded to 1 Mo of the surface.", "closest_bonds": ["adsorbate O (which had bonds to 1 C and 1 Al) to surface Mo, 2.13 Å", "adsorbate Al (which had bonds to 2 C and 1 O) to surface Mo, 2.77 Å"], "energy_from_the_same_zero_eV": -2.77}, {"binding": "Its Al is bonded to 2 Mo of the surface; its O is bonded to 1 Mo of the surface.", "closest_bonds": ["adsorbate Al (which had bonds to 2 C and 1 O) to surface Mo, 2.69 Å", "adsorbate O (which had bonds to 1 C and 1 Al) to surface Mo, 2.17 Å"], "energy_from_the_same_zero_eV": -2.61}], "structure": {"about": "In Å, from the slab's nearest atom, with z along the outward normal.", "cell_ang": [[10.891, 0.0, 0.0], [-3.63, 10.268, 0.0], [0.0, 0.0, 31.0]], "adsorbate": ["Al 1.28 -1.47 2.06", "C 1.11 -2.52 3.71", "H 0.07 -2.85 3.81", "H 1.36 -1.96 4.62", "H 1.73 -3.42 3.69", "C 0.11 0.22 2.41", "H -0.56 -0.27 3.13", "H -0.58 0.91 1.86", "H 0.77 0.90 2.94", "C 4.60 -1.86 3.45", "C 4.12 -0.65 2.68", "C 3.62 0.47 3.55", "O 3.08 -1.05 1.73", "H 5.45 -1.59 4.07", "H 4.92 -2.65 2.76", "H 3.81 -2.26 4.09", "H 4.96 -0.28 2.07", "H 3.27 1.31 2.93", "H 2.80 0.14 4.19", "H 4.43 0.83 4.19"], "nearest_atoms_of_the_slab": ["Mo 0.00 0.00 0.00", "Mo 2.70 0.04 -0.17", "Mo 5.47 0.05 -0.23", "Mo 3.63 -2.50 -0.10", "Mo 0.83 -2.60 -0.30", "Mo -0.93 2.63 -0.22", "Mo -2.73 0.02 -0.22", "Mo 6.34 -2.53 -0.20", "Mo 1.82 2.60 -0.22", "Mo 4.52 2.61 -0.21", "Mo 4.50 -5.07 -0.19"]}}, "as_the_other_functionals_relaxed_it": {"rev-vdW-DF2": {"lattice_longer_by_percent": 0.1, "binding": "Its Al is bonded to 2 Mo of the surface; its O is bonded to 2 Mo of the surface; 1 of its C is bonded to 1 Mo of the surface.", "bond_from_its_Al_to_Mo_ang": 2.67}, "vdW-DF2": {"lattice_longer_by_percent": 2.7, "binding": "Its O is bonded to 1 Mo of the surface; its Al is bonded to 2 Mo of the surface.", "bond_from_its_O_to_Mo_ang": 2.16}}, "orbital_levels_from_the_vacuum_eV": {"about": "An empty level within 1.2 eV of the vacuum is left out.", "r²SCAN+rVV10": {"free_adsorbate": {"highest_filled": -6.43}}}, "runs_below": "They are those on the slab with its adsorbate, and any that ran out of memory. The references' had like inputs, and are left out with their warnings. The first steps were stopped after six on purpose, which the DFT code can call a failure.", "run_times": ["run in the DFT code that needed more memory, 3 runs: 39 to 108 s each on 8 vCPUs (AMD EPYC).", "relaxations with a learned potential, and not DFT (84 atoms): 42 s on one shared H100.", "search for poses with the learned potential PET-MAD-S 1.6.0 and D3 (84 atoms): 1,628 s on 16 vCPUs (AMD EPYC).", "r²SCAN+rVV10 first steps from several poses in the DFT code, 4 runs (84 atoms): 1,224 to 5,159 s each on 8 vCPUs (AMD EPYC, Intel Xeon).", "r²SCAN+rVV10 relaxation, 7 runs (84 atoms): 270 to 2,706 s each on 8 vCPUs (AMD EPYC).", "r²SCAN+rVV10 single point, 4 runs (84 atoms): 228 to 553 s each on 16 vCPUs (AMD EPYC).", "rev-vdW-DF2 relaxation, 2 runs (84 atoms): 373 to 415 s each on 8 vCPUs (AMD EPYC).", "rev-vdW-DF2 single point, 2 runs (84 atoms): 68 to 97 s each on 16 vCPUs (AMD EPYC).", "vdW-DF2 relaxation, 2 runs (84 atoms): 293 to 917 s each on 16 vCPUs (AMD EPYC).", "vdW-DF2 single point, 2 runs (84 atoms): 97 to 101 s each on 16 vCPUs (AMD EPYC)."]}